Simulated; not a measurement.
{"formula": "Ca7Sb3N2", "space_group": "I4/mmm", "property": "relaxed structure and formation energy", "method": {"name": "r²SCAN+rVV10", "program": "dft"}, "notes": ["A learned potential took the relaxation's first steps, and DFT finished it. No distortion of lower symmetry was looked for, except any that an order of spins or orbitals brings, so the crystal may be unstable against one.", "The values with spin–orbit coupling rest on a further run, with no atom moved. All the others leave it out.", "The hull is built from a list of measured and predicted phases of these elements, in the same method. Most of those were relaxed by a learned potential and then loosely by DFT, which in a few left the potential's cell as it was.", "The states at the Fermi level are averaged over about 0.1 eV.", "A label such as Ca1 counts that element's sites, in the structure's order.", "The formation energy is relative to fcc Ca, rhombohedral Sb and N₂ molecules.", "Our list of phases has no other structure of this formula, so none was compared."], "structure": {"cell": {"a": 4.789, "c": 25.586}, "sites": [["Ca", "2a", 0, 0, 0], ["Ca", "4e", 0, 0, 0.1936], ["Ca", "8g", 0, 0.5, 0.0956], ["Sb", "2b", 0, 0, 0.5], ["Sb", "4e", 0, 0, 0.3185], ["N", "4e", 0, 0, 0.0952]], "relaxed_in": "r²SCAN+rVV10", "before_relaxation": {"source": "a calculated one from the Alexandria database", "space_group": "I4/mmm", "cell": {"a": 4.833, "c": 25.809}, "sites": [["Ca", "2a", 0, 0, 0], ["Ca", "4e", 0, 0, 0.1933], ["Ca", "8g", 0, 0.5, 0.0958], ["Sb", "2b", 0, 0, 0.5], ["Sb", "4e", 0, 0, 0.3182], ["N", "4e", 0, 0, 0.0953]]}}, "values": {"formation_energy_eV_per_atom": -1.262, "energy_above_hull_meV_per_atom": 29, "cohesive_energy_eV_per_atom": 4.05, "band_gap_eV": 0.0, "states_at_fermi_level_per_eV_per_atom": 0.27, "unenhanced_sommerfeld_coefficient_mJ_per_K2_per_mol_of_atoms": 0.65, "density_g_per_cm3": 3.81, "volume_Å3_per_atom": 24.45, "magnetic_order": "none", "formation_energy_with_spin_orbit_eV_per_atom": -1.264, "band_gap_with_spin_orbit_eV": 0.0, "states_at_fermi_level_with_spin_orbit_per_eV_per_atom": 0.28, "dimensions_of_bonding": 3, "is_polar": false, "nearest_neighbours_Å": {"Ca–N": 2.39, "Ca–Sb": 3.2}, "neighbours": {"Ca1": "2 N at 2.44 Å (180° apart) and 4 Sb at 3.39 Å", "Ca2": "1 N at 2.52 Å and 5 Sb (1 at 3.20 and 4 at 3.40 Å)", "Ca3": "2 N at 2.39 Å (179° apart), 4 Sb (2 at 3.25 and 2 at 3.42 Å) and 8 Ca (4 at 3.39, 2 at 3.42 and 2 at 3.47 Å)", "Sb1": "12 Ca (4 at 3.39 and 8 at 3.42 Å) [cuboctahedron]", "Sb2": "9 Ca (1 at 3.20, 4 at 3.25 and 4 at 3.40 Å)", "N": "6 Ca (4 at 2.39, 1 at 2.44 and 1 at 2.52 Å) [NCa₆ octahedron]"}, "lowest_mixture_of_other_formulas": [{"formula": "Ca3SbN", "space_group": "Pm-3m", "share_of_atoms": 0.833, "formation_energy_eV_per_atom": -1.332, "structure_is_from": "the Materials Project"}, {"formula": "CaSb", "space_group": "P-62m", "share_of_atoms": 0.167, "formation_energy_eV_per_atom": -1.09, "structure_is_by_analogy": true}], "energy_above_that_mixture_meV_per_atom": 29}, "notes_on_the_results": {"notes": ["The relaxed crystal is itself among the listed phases, one from Alexandria.", "No moments survive from a start with parallel spins."], "on_the_method": {"known_error": "On compounds with a large volume per atom in our tests, it missed measured formation enthalpies by 0.06 eV per atom and volumes by 1.7% on average. Its competing phases and elements may have used any of our builds. Put on one zero, their energies agreed within 0.13 meV per atom in nine of ten, but about one magnetic run in fifty ended in another state."}}, "run_times": {"relaxation_and_ground_state": ["The learned potential PET-MAD, first guess at the structure, which DFT may not use (12 atoms): 13 s on 4 vCPUs (AMD EPYC).", "r²SCAN+rVV10 single point, 4 runs (12 atoms): from 12 s (128 k-points, light settings) to 22 s (288 k-points) on 4 vCPUs (AMD EPYC), summing to 70 s.", "r²SCAN+rVV10 relaxation (12 atoms, 128 k-points, 4 steps): 10 s on 16 vCPUs (AMD EPYC).", "r²SCAN+rVV10 single point with band energies (12 atoms, 144 k-points, bands at 87 k-points): 11 s on 16 vCPUs (AMD EPYC).", "r²SCAN+rVV10 single point with density of states (12 atoms, 72 k-points, 576-point k-mesh for the density of states): 13 s on 16 vCPUs (AMD EPYC).", "r²SCAN+rVV10+SOC single point with density of states (12 atoms, 72 k-points, 576-point k-mesh for the density of states): 21 s on 16 vCPUs (AMD EPYC).", "Together these used 20 vCPU-minutes."]}}